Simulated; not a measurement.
{"series": "Sr on As's site in different crystals", "what_changes": "the host, in order of its band gap", "about": "These values are gathered from the members' own records, and the series may have further members that aren't given here. A pair of members is compared in the methods that have both. The methods disagree on it if two put it in opposite orders, each by more than any stated margin, and it's otherwise too close to tell if one is within that margin. Signs are counted likewise. A percentage is null where the mean size is within the margin. Agreement between methods doesn't show that they're right.", "quantities": [{"quantity": "the donor level, at which it stops being positive, in eV below the conduction-band bottom", "methods_and_checks": ["Each member is one guest atom in a supercell at one k-point, corrected for the cell's size, and usually by a larger cell in r²SCAN, which in narrow gaps has four. With VASP its structures were searched for in PBEsol and relaxed in r²SCAN, with rVV10 where that is named. The hybrids HSE06 and DD-RSH-CAM, in our DFT code, start mainly from those and from each other's, and r²SCAN's levels are set against HSE06's band edges, so the three aren't independent. Spin–orbit coupling is left out. Where an element has several sites, members may be on different ones. A value that isn't settled is left out, and the members' own records have further doubts. On 104 measured levels r²SCAN was 14% of the gap off on average, which passed our mark. It missed on 3d metals on a site and in Ge. On 105 measured levels HSE06 was 13% of the gap off on average, which passed our mark. It missed on 3d metals on a site, on interstitials and in Ge. On 98 measured levels DD-RSH-CAM was 16% of the gap off on average, which passed our mark. It missed on 3d metals on a site, on interstitials, in Ge, on single acceptors, on interstitial hydrogen and on 3d metals. The tests of the method as it's run here weren't blind: the calculation, and our rules for which values count, were refined after results on those cases had been seen, though nothing was fitted to them. In earlier blind tests against measurement, all three passed our mark on hydrogen and missed it on single donors, and r²SCAN passed it on 3d metals and missed it on single acceptors. A level in the gap is never negative, so the tally of signs says nothing here."], "members": [{"member": "As2Se3 (C2/m)", "note": "It is (+1/−1) in HSE06. None was found in r²SCAN+rVV10 and DD-RSH-CAM.", "HSE06": 0.94}, {"member": "As2Se3 (P2_1/c)", "note": "It is (+1/−1) in each method.", "r²SCAN+rVV10": 1.21, "HSE06": 1.1, "DD-RSH-CAM": 1.15}]}, {"quantity": "the acceptor level, at which it turns negative, in eV above the valence-band top", "methods_and_checks": ["Each member is one guest atom in a supercell at one k-point, corrected for the cell's size, and usually by a larger cell in r²SCAN, which in narrow gaps has four. With VASP its structures were searched for in PBEsol and relaxed in r²SCAN, with rVV10 where that is named. The hybrids HSE06 and DD-RSH-CAM, in our DFT code, start mainly from those and from each other's, and r²SCAN's levels are set against HSE06's band edges, so the three aren't independent. Spin–orbit coupling is left out. Where an element has several sites, members may be on different ones. A value that isn't settled is left out, and the members' own records have further doubts. On 104 measured levels r²SCAN was 14% of the gap off on average, which passed our mark. It missed on 3d metals on a site and in Ge. On 105 measured levels HSE06 was 13% of the gap off on average, which passed our mark. It missed on 3d metals on a site, on interstitials and in Ge. On 98 measured levels DD-RSH-CAM was 16% of the gap off on average, which passed our mark. It missed on 3d metals on a site, on interstitials, in Ge, on single acceptors, on interstitial hydrogen and on 3d metals. The tests of the method as it's run here weren't blind: the calculation, and our rules for which values count, were refined after results on those cases had been seen, though nothing was fitted to them. In earlier blind tests against measurement, all three passed our mark on hydrogen and missed it on single donors, and r²SCAN passed it on 3d metals and missed it on single acceptors. A level in the gap is never negative, so the tally of signs says nothing here."], "members": [{"member": "As2Se3 (C2/m)", "note": "It is (+1/−1) in HSE06. A hydrogen-like model gives it in r²SCAN+rVV10 and DD-RSH-CAM.", "r²SCAN+rVV10": 0.0, "HSE06": 0.08, "DD-RSH-CAM": 0.0}, {"member": "As2Se3 (P2_1/c)", "note": "It is (+1/−1) in each method.", "r²SCAN+rVV10": 0.79, "HSE06": 0.94, "DD-RSH-CAM": 1.0}], "agreement": {"margin": 0.05, "all methods": {"on_each_member's_sign": {"agree": 1, "disagree": 0, "too_close_to_tell": 1}, "on_each_pair's_order": {"agree": 1, "disagree": 0}}, "HSE06 against r²SCAN+rVV10": {"on_each_member's_sign": {"agree": 1, "disagree": 0, "too_close_to_tell": 1}, "on_each_pair's_order": {"agree": 1, "disagree": 0}, "mean_difference": 0.115, "mean_absolute_difference_as_percent_of_the_mean_size": 29.1, "mean_absolute_difference_in_changes_between_members_as_percent_of_their_mean_size": 8.9}, "DD-RSH-CAM against r²SCAN+rVV10": {"on_each_member's_sign": {"agree": 1, "disagree": 0, "too_close_to_tell": 1}, "on_each_pair's_order": {"agree": 1, "disagree": 0}, "mean_difference": 0.105, "mean_absolute_difference_as_percent_of_the_mean_size": 26.6, "mean_absolute_difference_in_changes_between_members_as_percent_of_their_mean_size": 26.6}}}, {"quantity": "formation energy from the elements at 0 K, with the Fermi level in mid-gap, in eV", "methods_and_checks": ["The guest comes from its element at 0 K, and any atom that it replaces returns to its own, so no compound limits their chemical potentials. The Fermi level is in the middle of HSE06's gap, and each method has its own lowest charge there. The elements have r²SCAN's structures and magnetic orders in each method, but for weak moments and moves worth under 0.05 eV, and any change that r²SCAN found in a larger supercell is added in each. Unless it's noted otherwise, the r²SCAN and rev-vdW-DF2 values are VASP's, shifted by our DFT code's difference from it on single points in r²SCAN. The HSE06 value comes from the same code and supercells as its levels, with no dispersion forces. The rev-vdW-DF2 value comes from single points in VASP on r²SCAN's structures and spins, at each charge within 0.5 eV of the lowest in r²SCAN. HSE06's and rev-vdW-DF2's formation energies haven't been checked against measurements."], "members": [{"member": "As2Se3 (C2/m)", "r²SCAN+rVV10": -3.92, "HSE06": -3.71, "rev-vdW-DF2": -3.22}, {"member": "As2Se3 (P2_1/c)", "r²SCAN+rVV10": -3.24, "rev-vdW-DF2": -2.9}], "agreement": {"margin": 0.1, "all methods": {"on_each_member's_sign": {"agree": 2, "disagree": 0}, "on_each_pair's_order": {"agree": 1, "disagree": 0}}, "rev-vdW-DF2 against r²SCAN+rVV10": {"on_each_member's_sign": {"agree": 2, "disagree": 0}, "on_each_pair's_order": {"agree": 1, "disagree": 0}, "mean_difference": 0.52, "mean_absolute_difference_as_percent_of_the_mean_size": 14.5, "mean_absolute_difference_in_changes_between_members_as_percent_of_their_mean_size": 52.9}}}]}